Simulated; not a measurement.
{"formula": "VNi2Ir8", "space_group": "C2/m", "property": "optical response and colour of a metal", "method": {"name": "r²SCAN", "program": "dft", "known_error": "In our tests on 21 metals, its reflectance near 633 nm missed the measured one by 4 percentage points in the median, but by 19 to 28 in copper, TiN and AuAl₂, and in an earlier test by 38 in VN."}, "notes": ["The spectrum is that of independent particles, without local fields or spin–orbit coupling. The free electrons' damping isn't calculated, but taken as 0.1 eV. The transitions between bands are smeared by 0.1 eV, and their lifetimes, which would smooth peaks and dips, are left out.", "A reflectance is a flat surface's at normal incidence, and the colour is that of its mirror reflection in daylight. They and ε are means over polarisations. The film is free-standing and has that mean ε, and the sunlight is AM1.5G. The sphere is far smaller than the wavelength, and a value for a range is a mean over photon energy.", "The lowest plasmon is taken as the first energy at which ε₁ rises through zero with an ε₂ under 2, or under 5 if that zero is sharp."], "structure": {"cell": {"a": 13.584, "b": 3.783, "c": 6, "beta": 105.79}, "sites": [["V", "2a", 0, 0, 0], ["Ni", "4i", 0.2735, 0, 0.3677], ["Ir", "4i", 0.0939, 0, 0.4538], ["Ir", "4i", 0.1817, 0, 0.9092], ["Ir", "4i", 0.3646, 0, 0.8202], ["Ir", "4i", 0.4567, 0, 0.2684]], "relaxed_in": "r²SCAN", "starting_structure": "a calculated one from the Alexandria database"}, "values": {"unscreened_plasma_energy_of_free_electrons_eV": 4.08, "least_unscreened_plasma_energy_over_polarisations_eV": 3.92, "polarisation_of_plasmon_and_onset": "in the direction in which the crystal conducts best", "lowest_plasmon_eV": null, "interband_onset_eV": null, "reflectance_percent": {"450 nm": 71, "550 nm": 73, "633 nm": 74, "650 nm": 74}, "permittivity_at_633_nm": {"ε1": -22, "ε2": 41}, "interband_ε2": {"0.5 eV": 221, "0.75 eV": 133, "1 eV": 96, "1.25 eV": 75, "1.5 eV": 60, "2 eV": 40, "3 eV": 21, "5 eV": 7.2}, "plasmonic_quality_−ε1/ε2_at_633_nm": 0.53, "colour_CIELAB": {"L*": 88, "a*": 0, "b*": 1, "C*": 1}, "sunlight_absorbed_by_an_opaque_piece_percent": 24, "daylight_through_a_10_nm_film_percent": 9, "width_of_hyperbolic_range_eV": 0.0, "absorption_of_a_small_sphere_in_water_um2_per_um3": {"400 to 700 nm": 7.5, "700 to 1350 nm": 1.9}, "mean_interband_ε2_from_800_to_2500_nm": 108}, "ground_state": {"method": "r²SCAN", "program": "dft", "energy_above_hull_meV_per_atom": 48, "magnetic_order": "none"}, "notes_on_the_results": {"notes": ["The free electrons' plasma energy is 4.08 eV (4.4 at 29° from a, 3.9 at 13° from c and 3.9 along b). The plasmon is given for light polarised in the direction in which the crystal conducts best. That polarisation's ε₁ first rises through zero at 8.59 eV, but with an ε₂ of 3.3 that is too damped to count as a plasmon. With such a loss a zero counts only if its width is under a fifth of its energy, and this one's width is 3.87 eV. That polarisation has no plasmon up to 24 eV.", "For light polarised in the direction in which the crystal conducts best, the ε₂ of the transitions between bands is already over 1 at 0.3 eV, the lowest energy that is looked at, so no onset is given.", "The absorption of a small sphere of it in water has no strong, clear peak between 0.5 and 5 eV, but rises to 55 μm² per μm³ by 5 eV. The sphere's plasmon needs ε₁ near −3.5 and a small ε₂."]}, "run_times": {"this_property": ["r²SCAN single point with independent-particle optics (11 atoms, 432 k-points, 196 bands, k·p interpolation between the k-points): 86 s on 16 vCPUs (AMD EPYC)."]}}